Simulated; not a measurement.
{"material": "amorphous C₄₂Si₂₅N₁₇H₁₆ at 2.032 g/cm³", "family": "covalent amorphous films", "design": {"base": "C", "second": "H", "second_percent": 16, "third": "Si", "third_percent": 25, "fourth": "N", "fourth_percent": 17, "packing": 73}, "nominal_atomic_percent": {"C": 42.0, "H": 16.0, "N": 17.0, "Si": 25.0}, "method": "One cell of this glass, which learned potentials quenched from the melt and DFT then relaxed. One cell's values scatter about the glass's. Springs hindered gas molecules from forming while it was hot, and where there is Si they also hinder any O from bonding to C or H. The density is an input. So fast a quench leaves far more dangling bonds than a real film has, and the composition may really crystallise or unmix. VASP then calculated the cells in r²SCAN+rVV10 at one k-point, without spin. A cell counts as relaxed if no force is over 0.15 eV/Å. A learned potential proposes how the ions follow a strain or a field, and directions in which it slides are pinned. That can leave one cell's modulus a fifth too high. The moduli are Voigt's averages, an upper bound. Neighbours are counted within 0.4 Å of the sum of their covalent radii but not across four-membered rings, and their means are over the atoms other than hydrogen. The mean bond length averages each kind of bond's median, and leaves out bonds to hydrogen. The formation energy is from the elements' crystals and molecules, whose runs had their own cutoff and k-meshes, with no correction. The electrons' responses are plain r²SCAN's. The spectrum is of independent electrons on a finer mesh, with the empty bands raised by HSE06's shift. The index is at 633 nm, from ε∞ in a finite field, with that spectrum's dispersion. A defect's absorption can pull a cell's index below √ε∞.", "check_against_measurements": {"summary": "Against measurements on deposited films, at their measured densities, this method's mean error, and its root-mean-square error in a change, were: Young's modulus 15% high and 31% (9 cases, and 4 with no value); index 31% high and 76% (10 cases, and 7 with no value); dielectric constant κ 4% low and 23% (13 cases, and 1 with no value). Over amorphous materials of all sorts, they were 1% high and 2% for 50 bond lengths, and 1% high and 13% for 53 coordination numbers. The index did no better than predicting no change. No formation energy or thermal conductivity was compared.", "properties": {"Young's modulus": {"bar": "missed, with an error in a change of 31%, against a bar of 22% and 143% for predicting no change", "least_change_taken_as_resolved": "37%"}, "dielectric constant κ": {"bar": "missed, with an error in a change of 23%, against a bar of 15% and 40% for predicting no change", "least_change_taken_as_resolved": "27%"}, "mean bond length": {"bar": "missed, with an error in a change of 2.7% among films, against a bar of 2% and 22% for predicting no change", "least_change_taken_as_resolved": "4%"}, "mean coordination number": {"bar": "missed, with an error in a change of 13% (15% among films), against a bar of 10% and 69% for predicting no change", "least_change_taken_as_resolved": "17%"}}, "failed": {"refractive index": "an error in a change of 76%, against a bar of 3.5% and 18% for predicting no change"}}, "atoms_in_the_cell": {"C": 47, "H": 17, "N": 19, "Si": 28}, "density_g_per_cm3": 2.032, "youngs_modulus_gpa": 126.561, "mean_coordination": 3.309, "mean_bond_length_angstrom": 1.711, "formation_energy_ev_per_atom": -0.024, "pressure_gpa": -3.54, "bulk_modulus_gpa": 80.168, "shear_modulus_gpa": 51.161, "hse06_gap_between_levels_at_gamma_ev": 0.209, "failures": ["It gave no response to a field. Its gap in r²SCAN is under 0.25 eV, which is too narrow for a finite field."], "structure_from_the_learned_potential": {"cubic_cell_side_angstrom": 11.012, "positions_angstrom": {"C": [[5.341, 10.005, 0.782], [3.438, 8.994, 5.717], [4.91, 0.093, 0.192], [6.193, 6.484, 9.435], [10.042, 7.99, 1.014], [8.087, 6.189, 6.278], [8.851, 9.831, 6.1], [9.56, 0.513, 9.561], [0.275, 9.09, 7.068], [4.394, 1.127, 10.577], [8.772, 7.297, 5.828], [9.42, 6.806, 0.483], [7.644, 2.348, 5.209], [8.03, 1.295, 4.402], [5.868, 5.024, 0.905], [3.967, 9.049, 6.993], [7.245, 7.604, 1.51], [5.046, 8.555, 9.012], [8.066, 8.657, 5.576], [4.535, 6.635, 7.601], [8.357, 0.202, 3.747], [4.123, 3.842, 6.192], [0.727, 2.844, 0.403], [4.398, 8.037, 7.878], [0.076, 7.717, 6.96], [5.144, 3.888, 0.827], [5.501, 5.929, 8.329], [10.406, 4.432, 6.337], [10.499, 5.609, 5.584], [2.928, 1.802, 6.873], [9.351, 8.823, 1.989], [8.68, 1.424, 10.417], [8.038, 8.547, 2.374], [5.523, 3.504, 6.314], [8.286, 10.656, 7.001], [10.212, 7.007, 6.033], [0.05, 5.452, 4.249], [0.299, 4.101, 0.471], [10.57, 5.618, 2.993], [6.218, 2.675, 5.406], [5.902, 7.821, 9.8], [3.069, 2.927, 5.963], [10.483, 10.653, 10.043], [8.06, 6.695, 0.656], [1.988, 3.237, 4.983], [7.778, 5.041, 6.783], [1.17, 1.603, 0.355]], "H": [[5.577, 2.191, 4.67], [2.189, 2.597, 4.1], [4.284, 10.036, 7.324], [3.825, 1.206, 7.044], [2.166, 6.462, 0.079], [7.123, 8.588, 6.136], [7.804, 0.849, 10.749], [3.913, 4.793, 9.32], [5.991, 6.077, 3.498], [4.38, 3.656, 1.57], [9.175, 1.735, 0.333], [7.854, 9.532, 10.687], [9.526, 5.843, 2.82], [7.289, 10.435, 7.38], [1.008, 2.89, 5.325], [4.889, 9.606, 9.226], [4.515, 0.435, 5.203]], "N": [[4.302, 7.536, 2.09], [5.645, 9.539, 3.734], [0.257, 10.244, 3.998], [8.824, 2.554, 7.871], [8.545, 4.427, 10.225], [1.017, 8.185, 9.632], [6.448, 3.289, 9.188], [2.342, 5.234, 2.657], [0.972, 2.873, 8.228], [1.635, 6.811, 0.884], [2.721, 6.109, 5.235], [1.793, 0.049, 8.759], [1.896, 5.525, 7.762], [1.876, 7.953, 3.412], [1.231, 9.698, 1.259], [10.83, 5.554, 9.051], [3.288, 10.193, 3.073], [10.817, 0.743, 6.713], [3.793, 3.793, 9.403]], "Si": [[3.337, 5.525, 6.739], [5.06, 2.912, 10.237], [6.272, 4.36, 7.75], [0.819, 6.827, 8.456], [9.368, 0.908, 7.747], [9.944, 10.524, 2.768], [1.262, 1.233, 7.505], [1.63, 9.638, 2.98], [7.378, 9.456, 3.852], [8.147, 2.937, 9.437], [7.187, 5.451, 10.67], [0.85, 5.285, 1.72], [8.822, 3.487, 6.414], [10.681, 10.246, 5.761], [0.713, 8.272, 0.367], [0.657, 9.728, 8.83], [10.047, 5.209, 10.515], [2.514, 1.1, 10.027], [5.778, 6.509, 2.096], [1.839, 4.955, 4.29], [6.657, 8.827, 0.151], [2.735, 6.899, 2.32], [2.49, 7.728, 4.972], [2.663, 2.811, 8.658], [0.175, 0.067, 0.779], [4.619, 9.309, 2.313], [0.46, 4.438, 7.84], [4.212, 10.174, 4.564]]}}, "structure_relaxed_by_dft": {"cubic_cell_side_angstrom": 11.012, "positions_angstrom": {"C": [[5.3, 9.957, 0.764], [3.422, 9.109, 5.715], [4.886, 0.061, 0.199], [6.22, 6.444, 9.407], [10.073, 7.972, 1.043], [8.104, 6.145, 6.236], [8.839, 9.81, 6.045], [9.544, 0.47, 9.555], [0.314, 9.039, 7.062], [4.385, 1.103, 10.584], [8.767, 7.288, 5.802], [9.422, 6.789, 0.51], [7.624, 2.296, 5.201], [8.013, 1.286, 4.377], [5.834, 5.032, 0.92], [4.04, 9.111, 6.947], [7.218, 7.625, 1.482], [5.236, 8.576, 8.886], [8.052, 8.636, 5.516], [4.571, 6.655, 7.566], [8.376, 0.178, 3.724], [4.111, 3.916, 6.136], [0.751, 2.831, 0.415], [4.511, 8.069, 7.799], [0.011, 7.674, 7.073], [5.126, 3.884, 0.867], [5.526, 5.916, 8.293], [10.439, 4.377, 6.394], [10.391, 5.584, 5.659], [2.953, 1.784, 6.873], [9.349, 8.831, 1.987], [8.654, 1.373, 10.413], [8.035, 8.569, 2.349], [5.524, 3.487, 6.291], [8.282, 10.633, 6.961], [10.162, 6.989, 6.128], [10.891, 5.48, 4.28], [0.301, 4.073, 0.549], [10.472, 5.645, 3.007], [6.192, 2.751, 5.31], [5.993, 7.8, 9.731], [3.065, 2.99, 6.018], [10.485, 10.624, 10.029], [8.069, 6.667, 0.664], [1.943, 3.292, 5.069], [7.804, 4.984, 6.768], [1.182, 1.584, 0.31]], "H": [[5.576, 2.424, 4.467], [2.238, 2.719, 4.166], [4.41, 10.085, 7.284], [3.799, 1.1, 6.906], [2.208, 6.437, 0.127], [7.122, 8.582, 6.107], [7.758, 0.796, 10.695], [3.897, 4.745, 9.302], [6.037, 6.079, 3.524], [4.368, 3.636, 1.62], [9.115, 1.66, 0.358], [7.8, 9.604, 10.678], [9.431, 5.845, 2.766], [7.282, 10.412, 7.349], [0.967, 2.899, 5.368], [5.177, 9.653, 9.049], [4.583, 0.548, 5.151]], "N": [[4.291, 7.528, 2.129], [5.649, 9.569, 3.742], [0.255, 10.277, 3.98], [8.828, 2.519, 7.892], [8.536, 4.388, 10.253], [1.056, 8.177, 9.665], [6.439, 3.256, 9.208], [2.278, 5.27, 2.777], [1.013, 2.842, 8.235], [1.652, 6.791, 0.915], [2.573, 6.222, 5.318], [1.81, 0.03, 8.75], [1.916, 5.524, 7.82], [1.853, 8.005, 3.421], [1.246, 9.711, 1.246], [10.876, 5.516, 9.141], [3.292, 10.227, 3.066], [10.818, 0.699, 6.715], [3.778, 3.746, 9.424]], "Si": [[3.318, 5.564, 6.728], [5.064, 2.907, 10.272], [6.304, 4.325, 7.73], [0.828, 6.8, 8.529], [9.353, 0.872, 7.731], [9.91, 10.532, 2.752], [1.264, 1.215, 7.483], [1.629, 9.678, 2.967], [7.398, 9.456, 3.853], [8.147, 2.906, 9.444], [7.181, 5.423, 10.681], [0.817, 5.299, 1.797], [8.843, 3.438, 6.402], [10.679, 10.211, 5.736], [0.717, 8.262, 0.393], [0.688, 9.703, 8.825], [10.034, 5.177, 10.565], [2.533, 1.068, 10.0], [5.78, 6.522, 2.126], [1.711, 5.024, 4.405], [6.641, 8.807, 0.119], [2.712, 6.912, 2.382], [2.417, 7.841, 5.012], [2.716, 2.75, 8.592], [0.157, 0.049, 0.762], [4.617, 9.308, 2.341], [0.463, 4.408, 7.888], [4.232, 10.268, 4.546]]}}, "run_times": ["melt and quenches on learned NEPs in LAMMPS, and an anneal on PET-MAD-S 1.6, 6 runs (111 to 115 atoms): 4,076 to 6,264 s each on 4 vCPUs (AMD EPYC).", "r²SCAN+rVV10 relaxation in VASP, 5 runs (111 to 115 atoms): 463 to 4,294 s each on 16 vCPUs (AMD EPYC, Intel Xeon).", "r²SCAN response to a field in VASP (115 atoms): 2,177 s on 16 vCPUs (AMD EPYC).", "r²SCAN response to a field in VASP (again, by damped steps, as the Born charges had missed their sum rule) (115 atoms): 7,259 s on 16 vCPUs (AMD EPYC).", "r²SCAN+rVV10 force constants in VASP (115 atoms): 1,014 s on 16 vCPUs (AMD EPYC).", "r²SCAN+rVV10 elastic constants in VASP, 5 runs (111 to 115 atoms): 830 to 2,293 s each on 16 vCPUs (AMD EPYC, Intel Xeon).", "HSE06 levels in VASP, 3 runs (111 to 115 atoms): 82 to 1,108 s each on 16 vCPUs (AMD EPYC, Intel Xeon).", "r²SCAN optical spectrum in VASP, 3 runs (111 to 115 atoms): 436 to 641 s each on 16 vCPUs (AMD EPYC).", "r²SCAN response to a field in VASP, with no result, 2 runs: 90 to 114 s each on 16 vCPUs (AMD EPYC)."]}